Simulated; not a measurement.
{"title": "Selective deposition: a molecule's loss from a full layer of SiMe₂(NMe₂)₂ [bis(dimethylamino)dimethylsilane] on methylated amorphous SiO₂ (a model of SiOCH), with 2.8 Si–CH₃ and 1.4 OH per nm², by H₂O [water]", "notation": "A star marks what is bound to the surface. Where an atom or a bond is called the face's, it may be the layer's.", "scope": "Only a few sorts of loss were searched, and “the by-product” is whatever leaves the layer. No other isomer of what leaves was searched.", "series": [{"series": "Selective deposition: a molecule's loss from a layer of SiMe₂(NMe₂)₂ [bis(dimethylamino)dimethylsilane] on each surface, by H₂O [water]", "what_changes": "the surface"}, {"series": "Selective deposition: a molecule's loss from a layer of each inhibitor on methylated amorphous SiO₂ (a model of SiOCH), with 2.8 Si–CH₃ and 1.4 OH per nm², by H₂O [water]", "what_changes": "the inhibitor"}, {"series": "Selective deposition: a molecule's loss from a layer of SiMe₂(NMe₂)₂ [bis(dimethylamino)dimethylsilane] on methylated amorphous SiO₂ (a model of SiOCH), with 2.8 Si–CH₃ and 1.4 OH per nm², by each co-reactant", "what_changes": "the co-reactant"}], "method": {"slab": "The slab was cut from a glass that the learned potential PET-MAD-S 1.6 quenched from the melt, and that r²SCAN+rVV10 relaxed to zero stress. Its lower part is held, and the cut bonds there are capped with H or OH. That potential chose which silanols to condense, and CH₃ then took the place of four of the six OH that were left. One OH lies in the open, and the other is sheltered, on a Si that also bears a CH₃. r²SCAN+rVV10 relaxed that, and found none of a learned potential's annealed forms lower. It carries a layer of SiC₄H₁₂N from SiMe₂(NMe₂)₂, held by Si–O bonds, in place of some of the face's H (SiMe₂(NMe₂)₂ + H* → SiC₄H₁₂N* + C₂H₇N), with 1 in the cell, or 0.7 per nm². Learned potentials proposed that packing, and it's full by our own criterion. For each sort of loss up to three molecules were tried, from the half that the potential finds better held (or the nearest pairs, for a disulfide), and the easiest is given. A weaker one may go sooner, and the last ones later. For this record DFT relaxed all but the 34 held atoms of the slab's 126 (Si₃₀C₈H₃₁NO₅₆), in a periodic cell of 12.05 by 12.04 Å at 91° (1.45 nm²) that is 30 Å high.", "dft": "Plane-wave PAW DFT in our DFT code, with a cutoff of 540 eV (around which the plane waves fade out), the Γ point alone, Gaussian smearing of 0.01 eV and a dipole correction. Each gas is one molecule in a box, at the same cutoff. Structures were converged on r²SCAN+rVV10's own forces, to 0.03 eV/Å unless a doubt says otherwise, by our optimiser, in which a learned potential only chooses the next point. Each energy is then a single point with a search for lower electronic states, magnetic ones included. The values in HSE06-D3(BJ), optB88-vdW, rev-vdW-DF2 and ωB97M-V are such single points on r²SCAN+rVV10's structures, and not those methods' own minima or saddles. VASP 6.6.1 repeated r²SCAN+rVV10's single points, with its own PAW datasets and a cutoff of 600 eV.", "search_for_poses": "The bound state is the lowest unreacted one that the searches for reactions met, so only places near the reacting sites were tried.", "search_for_reactions": "The sorts of reaction were chosen by rule, from the molecule's groups and the face's sites. Each was searched with the potential PET-MAD (PET-MAD-S 1.6, learned from r²SCAN without spin), with D3(BJ) added, from many docked starts at a few sites of each kind, by climbing from half-made bonds and by driving them. DFT followed the likeliest paths of the likeliest sorts, going by their tops and by how firmly their products are held. A product is its own path's, and a lower one may lie at another site. A saddle has a negative curvature in DFT, and was followed down on both sides. No barrier was searched for between the gas, the bound state and a path's own start. A lower path, or another reaction altogether, may exist.", "warnings": "The optimiser's points go through the program's interface for dynamics, which can warn of a trajectory's energy whenever the search jumps to an unrelated structure. A real change of electronic state at a given structure shows against its single point, and is then listed as a doubt.", "states": "All of these are r²SCAN+rVV10's, unless a key names another method. An atom's number is its place in the cell, and a bonded neighbour is any atom within about 1.3 times the sum of the covalent radii, which at a saddle can be a mere contact. Energies count from the surface before the step, with any arriving gas far away. An imaginary wavenumber is from DFT's curvature along a direction that the optimiser's model gave, so its size is a lower limit. A slab's gap and edges are those of the whole thin slab at its k-points, surface states and underside included, so they aren't the material's own. Where a molecule has no bound empty level, its LUMO is a state of its box. The dipole is the whole cell's, and is positive where its positive end is on top. Lists of vibrations hold the other atoms still, and so can give a smaller imaginary one. Positions are those of the molecule and the atoms that hold it, with the vacuum along +z."}, "known_errors": ["This method's transition states missed our check against measurements: r²SCAN+rVV10 put 18 of 19, mostly of small molecules on silicon and metals, lower against the gas than experiments do, and was off by 0.38 eV on average (76% of their mean size, or 3.7 decades in a rate at 250 °C), and rev-vdW-DF2 by 0.30 eV (59%). A second check judged r²SCAN+rVV10's mean errors by pass marks that we fixed beforehand. Its measurements are mostly of small molecules, and its desorptions mostly of weakly bound ones, near 200 K. The 55 free-energy barriers to desorption from metals were 22% off, mostly too high, which passes, but is no better than guessing one value for all (rev-vdW-DF2 was 30% off, mostly too low, and misses). Without Au and Ag r²SCAN+rVV10's error is 32%, which would miss. The 31 on bare oxides and graphite were 18% off, which passes (rev-vdW-DF2 was 29% off, and misses). The 20 prefactors of desorption were 1.5 decades off, mostly too high, which only just passes, but is no better than guessing one value for all. The 16 free-energy barriers to a first reaction on metals were 26% off, mostly too low, which misses (rev-vdW-DF2 was 26% off, mostly too low, and misses). The 14 free-energy barriers to a layer's decomposition on metals were 51% off, mostly too high, which misses, and is no better than guessing one value for all (rev-vdW-DF2 was 50% off, and misses). The worst was four times too high, in a perfect layer that left its fragments no free site, and 3 more layers gave no value. The 10 chances that a precursor reacts at a collision were 4.2 decades off, too high in 8, which misses, and is no better than guessing one value for all (rev-vdW-DF2 was 4.0 decades off, too high in 8, and misses). About half of those references are our estimates from the dose that saturates a face, whereas the calculation is for its best site. The 12 chances that H₂ or CH₄ reacts at a collision with a metal were 1.6 decades off, too high in 12, which passes (rev-vdW-DF2 was 1.0 decades off, too high in 10, and passes). The 43 full layers' densities were 27% off, which misses. On metals the outcome was right for 42 of 43 molecules that react on heating, and 18 of 27 that leave whole, which misses. Another 5 of its slowest cases hadn't ended. No rate was checked for a precursor of Mo, Ru or Hf, on a native oxide, or for any precursor on a layer.", "Outside the rates, energies are electronic ones, extrapolated to no smearing, with no zero-point, thermal or entropy terms and no spin–orbit coupling. They hold for this slab and coverage, and the slab's size wasn't varied for this case.", "The layer is one small, perfect patch, and its neighbours' rearranging adds noise to every energy. A molecule beside a gap, a step or an earlier loss may go much sooner. One that has made further bonds to the face or to its neighbours, which this layer leaves out, may go much later.", "These are calculated steps on ideal slabs, and no forecast of whether or where a film grows, even where the methods agree. A rule that we built on such steps called 22 of 50 published cases of selective deposition rightly (44%), where always saying “no selectivity” gets 25.", "The SiOCH slab may not be in its lowest form. "], "doubts": ["This is one patch of 1.5 nm² of one glass, whose sites differ from each other and from other patches'. It has strained small rings, and hollows about 5 Å deep. Its methyls are all on top, where a real low-k film also has them inside, and often pores."], "binding": {"value": {"quantity": "adsorption energy, which is negative where it binds. With its sign turned it's the barrier to desorption, if none lies in the way of adsorption", "eV": {"r²SCAN+rVV10": -0.34, "HSE06-D3(BJ)": -0.3, "optB88-vdW": -0.33, "rev-vdW-DF2": -0.28, "ωB97M-V": -0.31, "r²SCAN+rVV10 in VASP": -0.34}, "agreement": "The slab's 5 methods with dispersion agree on the sign, and span 0.06 eV, or 18% of r²SCAN+rVV10's value."}, "held_by": "1 hydrogen bond between its H and the face's O", "shortest_distances_Å": {"its H to the face's O": 2.07}, "states": {"the surface alone": {"bonded_neighbours_Å": {"O70": "Si79 1.62, Si72 1.64", "Si79": "O70 1.62, O80 1.65, O68 1.67, C90 1.84"}, "bader_charges_e": {"O70": -1.68, "Si79": 3.24}, "gap_eV": {"r²SCAN+rVV10": 3.84, "HSE06-D3(BJ)": 4.71}, "band_edges_from_the_vacuum_eV": {"r²SCAN+rVV10": {"highest_filled": -5.04, "lowest_empty": -1.21}, "HSE06-D3(BJ)": {"highest_filled": -5.71, "lowest_empty": -1.0}}, "dipole_e_Å": 0.03}, "the free molecule": {"bonded_neighbours_Å": {"O127": "H128 0.96, H129 0.96", "H128": "O127 0.96"}, "bader_charges_e": {"O127": -1.13, "H128": 0.57}, "homo_lumo_gap_eV": {"r²SCAN+rVV10": 7.22, "HSE06-D3(BJ)": 7.97}}, "the bound molecule": {"bonded_neighbours_Å": {"O70": "Si79 1.63, Si72 1.65", "Si79": "O70 1.63, O80 1.66, O68 1.66, C90 1.83", "O127": "H129 0.96, H128 0.96", "H128": "O127 0.96"}, "bader_charges_e": {"O70": -1.68, "Si79": 3.23, "O127": -1.18, "H128": 0.59, "sum over the atoms from the gas": -0.02}, "gap_eV": {"r²SCAN+rVV10": 3.78, "HSE06-D3(BJ)": 4.67}, "dipole_e_Å": -0.21}}, "vibrations": {"method": "r²SCAN+rVV10, harmonic, with imaginary wavenumbers written as negative", "moving_atoms": "H2O2", "zero_point_energy_less_the_reactants_eV": 0.07, "wavenumbers_per_cm": [3844, 3755, 1662, 898, 548, 418, 320, 292, 240, 129, 76, 33]}, "positions_Å": "O68 11.89 -5.93 13.37; O70 9.87 -5.19 14.90; Si72 8.67 -6.26 14.56; Si79 11.47 -5.54 14.93; O80 12.27 -4.16 15.37; C90 11.94 -6.84 16.14; O127 9.82 -3.36 17.22; H128 9.56 -3.80 16.40; H129 10.75 -3.17 17.09"}, "reactions": [{"sort": "the group's removal with the co-reactant", "equation": "C₄H₁₂NSi* + H₂O → C₄H₁₃NOSi + H*", "reacting_bonds": {"where_the_path's_search_began": "with its hydrogen going to an O atom bonded to two Si, for the first molecule that was tried", "bonds_to_form": ["Si109–O127", "H128–O106"], "bonds_to_break": ["O127–H128", "Si109–O106"]}, "outcome": "One saddle was found on the path.", "values": [{"quantity": "barrier, from the bound molecule to the highest saddle", "eV": {"r²SCAN+rVV10": 1.59, "HSE06-D3(BJ)": 1.68, "optB88-vdW": 1.56, "rev-vdW-DF2": 1.49, "ωB97M-V": 1.63, "r²SCAN+rVV10 in VASP": 1.59}, "agreement": "The slab's 5 methods with dispersion span 0.19 eV, or 12% of r²SCAN+rVV10's value."}, {"quantity": "energy of the highest saddle, from the reactants apart", "eV": {"r²SCAN+rVV10": 1.25, "HSE06-D3(BJ)": 1.38, "optB88-vdW": 1.22, "rev-vdW-DF2": 1.21, "ωB97M-V": 1.32, "r²SCAN+rVV10 in VASP": 1.25}, "agreement": "The slab's 5 methods with dispersion agree on the sign, and span 0.17 eV, or 14% of r²SCAN+rVV10's value."}, {"quantity": "reaction energy with all the products on the surface, from the reactants apart", "eV": {"r²SCAN+rVV10": -0.25, "HSE06-D3(BJ)": -0.19, "optB88-vdW": -0.2, "rev-vdW-DF2": -0.23, "ωB97M-V": -0.17, "r²SCAN+rVV10 in VASP": -0.26}, "agreement": "The slab's 5 methods with dispersion agree on the sign, and span 0.08 eV, or 32% of r²SCAN+rVV10's value."}, {"quantity": "reaction energy with the by-product in the gas, from the reactants apart", "eV": {"r²SCAN+rVV10": 0.6, "HSE06-D3(BJ)": 0.75, "optB88-vdW": 0.79, "rev-vdW-DF2": 0.58, "ωB97M-V": 0.69, "r²SCAN+rVV10 in VASP": 0.61}, "agreement": "The slab's 5 methods with dispersion agree on the sign, and span 0.21 eV, or 35% of r²SCAN+rVV10's value."}, {"quantity": "desorption energy of the by-product, which includes the surface's relaxation afterwards, with no barrier searched for", "eV": {"r²SCAN+rVV10": 0.85, "HSE06-D3(BJ)": 0.94, "optB88-vdW": 1.0, "rev-vdW-DF2": 0.81, "ωB97M-V": 0.85, "r²SCAN+rVV10 in VASP": 0.87}, "agreement": "The slab's 5 methods with dispersion agree on the sign, and span 0.19 eV, or 22% of r²SCAN+rVV10's value."}], "states": [{"state": "the path's start", "is": "a minimum", "energy_eV": -0.34, "lengths_Å": {"Si109–O127": 4.78, "H128–O106": 5.0, "O127–H128": 0.96, "Si109–O106": 1.64}, "bonded_neighbours_Å": {"O106": "Si71 1.59, Si109 1.64", "Si109": "O106 1.64, N119 1.72, C110 1.85, C114 1.86", "O127": "H129 0.96, H128 0.96", "H128": "O127 0.96"}, "bader_charges_e": {"O106": -1.69, "Si109": 3.12, "O127": -1.18, "H128": 0.59, "sum over the atoms from the gas": -0.02}, "gap_eV": {"r²SCAN+rVV10": 3.78, "HSE06-D3(BJ)": 4.67}, "dipole_e_Å": -0.21}, {"state": "the saddle", "is": "a saddle", "energy_eV": 1.25, "lengths_Å": {"Si109–O127": 1.87, "H128–O106": 1.58, "O127–H128": 1.01, "Si109–O106": 2.19}, "angles_deg": {"H128–O127–Si109": 94, "O106–Si109–O127": 70, "O127–H128–O106": 127, "Si109–O106–H128": 69}, "imaginary_wavenumber_per_cm": 243, "bonded_neighbours_Å": {"O106": "Si71 1.57, Si109 2.19", "Si109": "N119 1.71, C114 1.86, C110 1.89, O127 1.87, O106 2.19", "O127": "H129 0.97, H128 1.01, Si109 1.87", "H128": "O127 1.01"}, "bader_charges_e": {"O106": -1.6, "Si109": 3.08, "O127": -1.36, "H128": 0.66}, "gap_eV": {"r²SCAN+rVV10": 3.81, "HSE06-D3(BJ)": 4.68}, "dipole_e_Å": -0.05}, {"state": "the path's end", "is": "a minimum", "energy_eV": -0.25, "lengths_Å": {"Si109–O127": 1.68, "H128–O106": 0.99, "O127–H128": 1.68, "Si109–O106": 3.59}, "bonded_neighbours_Å": {"O106": "H128 0.99, Si71 1.60", "Si109": "O127 1.68, N119 1.71, C114 1.86, C110 1.86", "O127": "H129 0.97, Si109 1.68", "H128": "O106 0.99"}, "bader_charges_e": {"O106": -1.51, "Si109": 3.11, "O127": -1.45, "H128": 0.66}, "gap_eV": {"r²SCAN+rVV10": 3.67, "HSE06-D3(BJ)": 4.57}, "dipole_e_Å": -0.07}, {"state": "the surface after the step", "is": "a minimum", "lengths_Å": {"H128–O106": 0.96}, "bonded_neighbours_Å": {"O106": "H128 0.96, Si71 1.62", "H128": "O106 0.96"}, "bader_charges_e": {"O106": -1.43, "H128": 0.61}, "gap_eV": {"r²SCAN+rVV10": 6.3, "HSE06-D3(BJ)": 7.33}, "band_edges_from_the_vacuum_eV": {"r²SCAN+rVV10": {"highest_filled": -7.71, "lowest_empty": -1.41}, "HSE06-D3(BJ)": {"highest_filled": -8.55, "lowest_empty": -1.22}}, "dipole_e_Å": -0.12}, {"state": "the leaving gas", "is": "a molecule of SiC₄H₁₃NO", "lengths_Å": {"Si109–O127": 1.65}, "bonded_neighbours_Å": {"Si109": "O127 1.65, N119 1.72, C114 1.86, C110 1.86", "O127": "H129 0.96, Si109 1.65"}, "bader_charges_e": {"Si109": 3.12, "O127": -1.43}, "homo_lumo_gap_eV": {"r²SCAN+rVV10": 4.88, "HSE06-D3(BJ)": 5.26}}], "vibrations_at_its_top": {"method": "r²SCAN+rVV10, harmonic, with imaginary wavenumbers written as negative", "moving_atoms": "C4H14NO3Si", "zero_point_energy_less_the_reactants_eV": 0.11, "wavenumbers_per_cm": [3575, 3164, 3154, 3122, 3103, 3099, 3084, 3046, 3025, 3009, 3004, 2994, 2955, 2938, 1520, 1498, 1492, 1481, 1470, 1459, 1457, 1449, 1448, 1431, 1404, 1310, 1276, 1272, 1190, 1158, 1121, 1083, 1021, 948, 866, 858, 836, 817, 788, 760, 712, 704, 680, 619, 577, 562, 464, 417, 405, 361, 347, 318, 310, 302, 285, 257, 226, 217, 195, 181, 149, 136, 123, 104, 83, 60, 34, 24, -229]}, "positions_Å": {"the saddle": "Si71 10.31 0.60 14.52; O106 11.06 0.51 15.90; Si109 12.51 -0.11 17.41; C110 13.56 -1.28 18.46; H111 12.89 -1.84 19.12; H112 14.13 -2.01 17.88; H113 14.27 -0.74 19.09; C114 11.37 0.76 18.60; H115 11.85 0.85 19.58; H116 10.45 0.20 18.73; H117 11.11 1.75 18.24; C118 13.41 2.11 15.95; N119 13.67 0.81 16.56; C120 15.11 0.61 16.70; H121 12.35 2.33 15.95; H122 13.77 2.14 14.92; H123 13.94 2.90 16.50; H124 15.60 0.85 15.75; H125 15.35 -0.41 16.95; H126 15.54 1.27 17.46; O127 11.54 -1.59 16.78; H128 11.03 -1.05 16.09; H129 11.91 -2.42 16.44", "the surface after the step": "Si71 10.31 0.68 14.50; O106 11.15 0.86 15.88; H128 11.87 0.27 16.05"}}], "rates": {"about": "Rates are by transition-state theory, from each named method's energies on r²SCAN+rVV10's structures, with a value for each temperature. The spread is the range of the methods' logarithms. rev-vdW-DF2 and optB88-vdW are close kin, so their agreement shows little. Gases are ideal, with their translation, rigid rotation, symmetry number and spin. Calculated vibrations are r²SCAN+rVV10's harmonic ones, of the whole molecule and of the surface's light atoms that it engages. A small imaginary one counts as real, and any under 50 cm⁻¹ is raised to that. Every site is taken to cover 0.2 nm², to match the calculated one, to ignore its neighbours and to trap each molecule that strikes it while it's empty. Desorption follows from that by detailed balance. “At once” marks a constant over kT/h, about 10¹³ s⁻¹, where this theory fails and no spread is given. A reaction's rate is how fast an unreacted site is converted for good, if that were its only reaction. A layer's group that leaves as a molecule counts as lost only once it's in the gas. The rate includes the wait for a molecule, so it can't exceed the collisions, and methods that all reach that limit may still differ on the barrier. Tunnelling, other conformers and a weakly bound molecule's free gliding are left out, so the spread isn't the whole error. These are single steps on an ideal face, and not rates of growth.", "celsius": [150, 250, 350, 450], "gas_pressure_Pa": 10, "log10_collisions_with_a_site_per_second": [4.8, 4.7, 4.7, 4.7], "the_whole_molecule": {"vibrations": "calculated", "entropy_of_adsorption_J_per_mol_K_at_250_C_and_1_bar": -115, "desorption": {"log10_prefactor_per_second_at_250_C": 14.5, "arrhenius_activation_energy_eV_at_250_C": {"r²SCAN+rVV10": 0.22, "rev-vdW-DF2": 0.16, "optB88-vdW": 0.22, "HSE06-D3(BJ)": 0.19, "ωB97M-V": 0.2}, "log10_rate_constant_per_second": {"r²SCAN+rVV10": [11.8, 12.4, 12.7, 12.9], "rev-vdW-DF2": [12.5, 12.9, "at once", "at once"], "optB88-vdW": [11.9, 12.4, 12.7, 12.9], "HSE06-D3(BJ)": [12.3, 12.7, 13.0, 13.2], "ωB97M-V": [12.1, 12.6, 12.9, 13.1], "spread": [0.7, 0.5, null, null]}}, "log10_share_of_sites_taken_if_it_did_not_react": {"r²SCAN+rVV10": [-7.1, -7.6, -8.0, -8.3], "rev-vdW-DF2": [-7.7, -8.2, -8.5, -8.6], "optB88-vdW": [-7.1, -7.7, -8.0, -8.3], "HSE06-D3(BJ)": [-7.5, -8.0, -8.3, -8.5], "ωB97M-V": [-7.4, -7.9, -8.2, -8.4], "spread": [0.6, 0.6, 0.5, 0.3]}}, "reactions": [{"equation": "C₄H₁₂NSi* + H₂O → C₄H₁₃NOSi + H*", "vibrations": "calculated", "over_its_transition_state_from_the_bound_molecule": {"log10_prefactor_per_second_at_250_C": 9.8, "arrhenius_activation_energy_eV_at_250_C": {"r²SCAN+rVV10": 1.56, "rev-vdW-DF2": 1.47, "optB88-vdW": 1.53, "HSE06-D3(BJ)": 1.65, "ωB97M-V": 1.6}, "log10_rate_constant_per_second": {"r²SCAN+rVV10": [-8.8, -5.2, -2.8, -1.1], "rev-vdW-DF2": [-7.7, -4.4, -2.1, -0.5], "optB88-vdW": [-8.5, -5.0, -2.6, -0.9], "HSE06-D3(BJ)": [-9.9, -6.1, -3.6, -1.7], "ωB97M-V": [-9.3, -5.6, -3.2, -1.4], "spread": [2.2, 1.7, 1.5, 1.2]}}, "log10_reverse_rate_constant_per_second": {"r²SCAN+rVV10": [-6.4, -3.0, -0.7, 0.9], "rev-vdW-DF2": [-5.8, -2.5, -0.3, 1.3], "optB88-vdW": [-5.6, -2.3, -0.1, 1.4], "HSE06-D3(BJ)": [-7.2, -3.6, -1.2, 0.5], "ωB97M-V": [-6.2, -2.9, -0.6, 1.1], "spread": [1.6, 1.3, 1.1, 0.9]}, "desorption_of_its_by_product": {"log10_prefactor_per_second_at_250_C": 18.2, "arrhenius_activation_energy_eV_at_250_C": {"r²SCAN+rVV10": 0.74, "rev-vdW-DF2": 0.7, "optB88-vdW": 0.88, "HSE06-D3(BJ)": 0.82, "ωB97M-V": 0.74}, "log10_rate_constant_per_second": {"r²SCAN+rVV10": [9.4, 11.1, 12.2, 13.0], "rev-vdW-DF2": [9.9, 11.5, 12.6, "at once"], "optB88-vdW": [7.7, 9.7, 11.0, 12.0], "HSE06-D3(BJ)": [8.4, 10.3, 11.5, 12.4], "ωB97M-V": [9.4, 11.1, 12.2, 13.0], "spread": [2.2, 1.8, 1.6, null]}}, "log10_chance_that_a_colliding_molecule_reacts_before_it_leaves": {"r²SCAN+rVV10": [-20.6, -17.6, -15.5, -14.0], "rev-vdW-DF2": [-20.2, -17.3, -15.2, -13.8], "optB88-vdW": [-20.3, -17.4, -15.3, -13.8], "HSE06-D3(BJ)": [-22.1, -18.8, -16.5, -14.9], "ωB97M-V": [-21.4, -18.2, -16.1, -14.5], "spread": [1.9, 1.5, 1.3, 1.1]}, "log10_rate_per_site_per_second": {"r²SCAN+rVV10": [-15.9, -12.9, -10.8, -9.3], "rev-vdW-DF2": [-15.4, -12.5, -10.6, -9.1], "optB88-vdW": [-15.5, -12.6, -10.6, -9.2], "HSE06-D3(BJ)": [-17.4, -14.1, -11.9, -10.2], "ωB97M-V": [-16.6, -13.5, -11.4, -9.8], "spread": [2.0, 1.6, 1.3, 1.1]}}]}, "run_times": ["r²SCAN+rVV10 relaxation in our DFT code, with the learned potential PET-MAD choosing the steps, 6 runs (109 to 129 atoms): 54 to 89 s each on 16 vCPUs (AMD EPYC).", "r²SCAN+rVV10 single point in our DFT code, with a search for lower electronic states, 9 runs (109 to 129 atoms): 73 to 104 s each on 16 vCPUs (AMD EPYC).", "r²SCAN+rVV10 relaxation of a molecule in our DFT code, with the learned potential PET-MAD choosing the steps, 2 runs (3 to 20 atoms): 14 to 69 s each on 8 vCPUs (AMD EPYC).", "r²SCAN+rVV10 single point of a molecule in our DFT code, with a search for lower electronic states, 2 runs (3 to 20 atoms): 15 to 71 s each on 8 vCPUs (AMD EPYC).", "search for the step's paths with the learned potential PET-MAD and D3(BJ) (129 atoms): 2,849 s on 32 vCPUs (Intel Xeon).", "r²SCAN+rVV10 search for saddles and their ends in our DFT code, with the learned potential PET-MAD choosing the steps (129 atoms): 795 s on 16 vCPUs (AMD EPYC).", "anneals by molecular dynamics, and relaxations with a learned potential, and not DFT (109 atoms): 50 s on one shared H100.", "rev-vdW-DF2 single point of a molecule in our DFT code, with a search for lower electronic states, 2 runs (3 to 20 atoms): 9 to 43 s each on 8 vCPUs (AMD EPYC).", "optB88-vdW single point of a molecule in our DFT code, with a search for lower electronic states, 2 runs (3 to 20 atoms): 16 to 44 s each on 8 vCPUs (AMD EPYC).", "HSE06-D3(BJ) single point of a molecule in our DFT code, with a search for lower electronic states (3 atoms): 10 s on 8 vCPUs (AMD EPYC).", "ωB97M-V single point of a molecule in our DFT code, with a search for lower electronic states (3 atoms): 44 s on 8 vCPUs (AMD EPYC).", "HSE06-D3(BJ) single point of a molecule in our DFT code, with a search for lower electronic states (20 atoms): 13 s on one H200.", "ωB97M-V single point of a molecule in our DFT code, with a search for lower electronic states (20 atoms): 14 s on one H200.", "rev-vdW-DF2 single point in our DFT code, with a search for lower electronic states (126 atoms): 51 s on 16 vCPUs (AMD EPYC).", "optB88-vdW single point in our DFT code, with a search for lower electronic states (126 atoms): 71 s on 16 vCPUs (AMD EPYC).", "HSE06-D3(BJ) single point in our DFT code, with a search for lower electronic states (126 atoms): 15 s on one H200.", "ωB97M-V single point in our DFT code, with a search for lower electronic states (126 atoms): 26 s on one H200.", "rev-vdW-DF2 single points on 4 structures in our DFT code, with a search for lower electronic states (129 atoms): 307 s on 16 vCPUs (AMD EPYC).", "optB88-vdW single points on 4 structures in our DFT code, with a search for lower electronic states (129 atoms): 197 s on 16 vCPUs (AMD EPYC).", "HSE06-D3(BJ) single points on 4 structures in our DFT code, with a search for lower electronic states (129 atoms): 49 s on one H200.", "ωB97M-V single points on 4 structures in our DFT code, with a search for lower electronic states (129 atoms): 108 s on one H200.", "r²SCAN+rVV10 force constants by finite differences in our DFT code, 13 runs (109 to 129 atoms): 85 to 1,104 s each on 16 vCPUs (AMD EPYC, Intel Xeon).", "r²SCAN+rVV10 force constants by finite differences in our DFT code, 2 runs (3 to 20 atoms): 57 to 862 s each on 8 vCPUs (AMD EPYC)."]}